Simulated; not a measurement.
{"material": "amorphous SiO₂/largely crystalline HfO₂ with an oxide layer of 75% Mg and 25% Ba", "family": "dipole layers between amorphous silica and largely crystalline hafnia", "design": {"dopant": "Mg", "codopant": "Ba", "share": 25}, "added_cations_1e14_per_cm2": {"Ba": 1.81, "Mg": 5.44}, "method": "Learned potentials made this structure. NEP89 quenched the two films, and PET-MAD relaxed them, and then, with every mass set to 25 u, melted the middle of the stack at 5000 K, held it at 3200 K for 4.5 ps, cooled it to 1400 K in 9 ps and then to 100 K, and relaxed it. r²SCAN at 500 eV (PAW, Γ point, dipole correction) then relaxed it for up to 12 steps, towards 0.12 eV/Å. Atoms tagged 0 stayed where the potentials put them, and those tagged 2 moved as one body. The undoped stacks' and crystalline oxides' values were calculated beforehand in the DFT code, with the same PAW files. A threshold shift is the vacuum step of a blank, which is the same stack with a layer of HfO₂, less this stack's.", "check_against_measurements": "This method missed its check: for six elements, differences between mean shifts were 0.32 V off, where 0.25 was allowed and predicting no change gives 0.44. That supports a large change's direction, and not its size. The other quantities are unchecked. No measured shift was compared for Ba.", "limits": "There is no silicon channel, gate metal or fixed charge, and the layer was put at the interface by hand. The potentials have no explicit long-range electrostatics. PET-MAD's energies favour large dipoles more than r²SCAN's do, so it probably exaggerates differences between layers. The slab's free faces can set its gap. The melt's height is fixed by an assumed volume for each oxide, which the added thickness mostly repeats.", "note": "This is one small glass. Its step scatters from glass to glass by 0.6 to 1.2 V, depending on the layer, so only the mean of many is a prediction. A state's shares are as the DFT code divides it among the atoms, and another division would give other shares.", "zero_of_the_shifts": "The blank only adds HfO₂ to HfO₂, which should shift nothing, yet its vacuum step lies 0.26 ± 0.05 V from that of the stack with no layer, for an unknown cause. So the zero of these shifts is unsure by about that much, and those from the blank were mostly more negative than the measured ones.", "threshold_shift_of_all_cells_V": {"mean": -0.705, "standard_error": 0.079, "cells": 128, "mean_from_the_stack_with_no_layer": -0.441}, "r2SCAN": {"vacuum_step_hafnia_less_silica_eV": -0.032, "slab_gap_eV": 4.025, "highest_filled_state_shares": {"Si": 0.01, "O": 0.93, "Hf": 0.04, "Mg": 0.02, "Ba": 0.0}, "lowest_empty_state_shares": {"Si": 0.21, "O": 0.67, "Hf": 0.02, "Mg": 0.01, "Ba": 0.09}, "threshold_shift_V": -2.05, "largest_force_left_eV_per_angstrom": 0.082, "dopants": {"Ba": {"effective_coordination_number": 4.49, "oxygen_bond_angstrom": 2.664, "share_of_its_oxygens_on_Si": 0.8, "share_of_its_oxygens_on_Hf": 0.5}, "Mg": {"effective_coordination_number": 4.71, "oxygen_bond_angstrom": 2.044, "share_of_its_oxygens_on_Si": 0.54, "share_of_its_oxygens_on_Hf": 0.65}}, "Si_O_Si_bridges": 37, "oxygens_on_one_Si": 21, "O_O_bonds": 0}, "structure_from_the_learned_potentials": {"cell_angstrom": [10.5, 10.5, 28.0], "elements": "Si Si Si O O Si O Si O O O O O Si O Si O Si O O O Si O O Si O O O O O Si Si Si O Si Si O Si O O O O Si O Si O O O O O Si Si O O O Si Si O O O Si O O Si O O O O O O O O Hf O O O Hf O O O O O O O O O O O Hf Hf O O O O Hf O Hf Hf Hf Hf Hf O O O O Hf O Hf O Hf Hf O O O O Hf O O Hf O Hf Hf Hf O O Hf Hf O Hf Hf O O O O Hf O O O O O O O O O O O Mg Mg Ba Mg O O Mg O O Mg O Mg Ba O", "tags": "1000001001111010101000100000111111001100000110100011111111101111011010001222122122122221111112211121212112121222112111222112211122122121112212211111111111111111", "positions_angstrom": [[6.094, 8.84, 11.388], [4.351, 6.326, 8.584], [2.448, 8.462, 7.735], [2.838, 4.144, 5.895], [7.627, 9.33, 5.037], [5.653, 1.527, 7.485], [5.042, 0.894, 8.844], [7.677, 0.293, 5.732], [6.146, 0.677, 6.165], [0.333, 3.579, 14.517], [7.734, 0.696, 15.668], [3.921, 6.152, 10.149], [7.352, 9.344, 10.435], [7.079, 5.138, 5.838], [5.786, 7.215, 11.538], [1.261, 4.443, 6.145], [1.713, 3.873, 10.298], [0.442, 7.311, 6.086], [4.784, 9.31, 10.461], [1.574, 8.473, 6.352], [0.241, 3.421, 5.344], [9.214, 2.897, 5.66], [1.751, 4.501, 17.246], [8.537, 1.519, 5.001], [8.112, 7.9, 5.668], [5.745, 7.101, 8.426], [7.882, 7.853, 7.288], [10.353, 6.924, 7.537], [9.567, 4.192, 9.868], [1.01, 9.041, 12.785], [0.09, 7.655, 8.98], [8.818, 10.006, 10.262], [9.187, 5.669, 10.514], [0.181, 6.261, 9.902], [7.291, 6.694, 8.278], [4.309, 4.074, 6.574], [6.495, 2.683, 14.45], [6.29, 1.43, 15.446], [3.362, 9.729, 8.083], [4.557, 2.524, 6.886], [8.149, 4.062, 5.276], [8.451, 0.153, 7.15], [8.473, 1.536, 8.018], [9.605, 8.783, 9.506], [3.986, 10.329, 9.462], [7.405, 5.312, 7.429], [1.527, 8.336, 9.053], [3.285, 7.091, 7.65], [7.002, 2.208, 8.088], [9.685, 7.836, 5.233], [3.756, 10.34, 14.659], [3.454, 4.734, 14.156], [8.061, 6.455, 9.663], [4.425, 4.661, 15.473], [0.03, 0.76, 13.872], [10.178, 9.89, 13.012], [8.444, 4.574, 17.3], [8.873, 0.943, 9.465], [3.14, 0.411, 13.272], [4.376, 4.826, 8.008], [4.266, 6.609, 11.714], [6.283, 9.397, 12.831], [2.854, 3.252, 13.911], [0.642, 4.45, 9.354], [0.984, 4.418, 7.765], [2.844, 0.406, 10.403], [5.507, 1.844, 16.797], [9.368, 2.627, 7.258], [9.575, 10.485, 11.597], [7.318, 6.586, 5.103], [1.026, 5.926, 5.507], [5.529, 4.662, 5.648], [1.37, 1.896, 14.855], [3.793, 6.451, 21.176], [6.28, 1.205, 22.935], [3.793, 9.951, 21.178], [6.0, 2.784, 18.621], [6.322, 6.452, 20.979], [1.075, 6.447, 21.0], [5.336, 4.807, 19.234], [6.279, 4.703, 22.933], [3.48, 1.197, 22.996], [4.993, 1.091, 19.374], [8.72, 8.199, 22.999], [1.034, 4.698, 22.956], [6.28, 8.208, 22.929], [9.049, 2.944, 21.184], [8.948, 8.961, 13.534], [0.876, 10.092, 18.819], [8.647, 6.894, 13.984], [5.164, 8.187, 19.399], [2.941, 6.586, 18.331], [2.36, 5.829, 14.628], [6.322, 9.958, 20.975], [2.332, 6.448, 22.579], [7.412, 1.215, 18.541], [1.079, 6.373, 18.856], [0.59, 5.245, 15.605], [10.167, 1.196, 21.479], [0.728, 2.853, 18.566], [7.573, 9.949, 22.563], [3.34, 8.833, 15.041], [1.076, 9.949, 20.998], [0.2, 4.684, 19.41], [5.248, 6.557, 17.229], [2.331, 2.947, 22.579], [0.065, 6.749, 14.376], [10.164, 4.696, 21.482], [5.101, 9.842, 17.412], [7.572, 6.449, 22.566], [2.331, 9.948, 22.58], [9.049, 9.947, 21.182], [9.028, 5.052, 15.866], [3.969, 3.08, 18.078], [6.324, 2.947, 20.976], [6.374, 6.63, 18.844], [7.294, 5.513, 13.961], [0.604, 1.858, 16.681], [7.572, 2.946, 22.565], [3.48, 8.198, 22.995], [4.911, 4.701, 21.46], [3.874, 4.977, 17.473], [6.403, 10.004, 18.872], [1.077, 2.943, 20.997], [3.795, 2.95, 21.18], [9.12, 8.005, 17.322], [3.691, 0.869, 17.7], [0.078, 8.147, 19.313], [4.91, 8.202, 21.458], [4.912, 1.201, 21.459], [3.029, 0.911, 15.749], [1.036, 8.2, 22.956], [8.718, 4.696, 22.997], [7.62, 8.396, 18.604], [10.165, 8.199, 21.481], [9.908, 9.824, 17.376], [10.175, 1.237, 19.315], [2.115, 1.359, 18.865], [1.036, 1.2, 22.956], [8.722, 1.195, 22.998], [0.232, 6.773, 17.078], [9.05, 6.448, 21.187], [3.479, 4.7, 22.994], [8.023, 7.943, 15.669], [4.176, 5.254, 12.722], [8.283, 5.949, 18.199], [2.011, 7.699, 13.929], [9.01, 1.191, 17.27], [8.682, 3.21, 13.194], [2.69, 9.576, 11.893], [3.208, 7.667, 12.271], [5.371, 0.208, 14.802], [6.337, 4.486, 15.232], [2.554, 9.555, 17.952], [9.272, 3.282, 17.794], [3.959, 8.206, 17.495], [6.901, 4.038, 17.141], [7.243, 9.58, 14.519], [3.54, 2.648, 11.481], [9.067, 5.828, 12.057]]}, "structure_after_r2SCAN": {"cell_angstrom": [10.5, 10.5, 28.0], "elements": "Si Si Si O O Si O Si O O O O O Si O Si O Si O O O Si O O Si O O O O O Si Si Si O Si Si O Si O O O O Si O Si O O O O O Si Si O O O Si Si O O O Si O O Si O O O O O O O O Hf O O O Hf O O O O O O O O O O O Hf Hf O O O O Hf O Hf Hf Hf Hf Hf O O O O Hf O Hf O Hf Hf O O O O Hf O O Hf O Hf Hf Hf O O Hf Hf O Hf Hf O O O O Hf O O O O O O O O O O O Mg Mg Ba Mg O O Mg O O Mg O Mg Ba O", "tags": "1000001001111010101000100000111111001100000110100011111111101111011010001222122122122221111112211121212112121222112111222112211122122121112212211111111111111111", "positions_angstrom": [[6.053, 8.924, 11.333], [4.351, 6.326, 8.584], [2.448, 8.462, 7.735], [2.838, 4.144, 5.895], [7.627, 9.33, 5.037], [5.653, 1.527, 7.485], [5.043, 0.913, 8.838], [7.677, 0.293, 5.732], [6.146, 0.677, 6.165], [0.149, 3.739, 14.5], [7.636, 0.988, 15.491], [3.898, 6.184, 10.13], [7.299, 9.359, 10.323], [7.079, 5.138, 5.838], [5.721, 7.317, 11.519], [1.261, 4.443, 6.145], [1.721, 3.875, 10.287], [0.442, 7.311, 6.086], [4.718, 9.39, 10.453], [1.574, 8.473, 6.352], [0.241, 3.421, 5.344], [9.214, 2.897, 5.66], [1.638, 4.756, 17.147], [8.537, 1.519, 5.001], [8.112, 7.9, 5.668], [5.745, 7.101, 8.426], [7.882, 7.853, 7.288], [10.353, 6.924, 7.537], [9.564, 4.19, 9.838], [0.958, 9.179, 12.722], [0.087, 7.646, 8.989], [8.781, 10.004, 10.231], [9.188, 5.658, 10.514], [0.19, 6.255, 9.905], [7.291, 6.694, 8.278], [4.309, 4.074, 6.574], [6.289, 2.859, 14.215], [6.153, 1.642, 15.275], [3.362, 9.729, 8.083], [4.557, 2.524, 6.886], [8.149, 4.062, 5.276], [8.451, 0.153, 7.15], [8.473, 1.536, 8.018], [9.6, 8.772, 9.516], [3.942, 10.394, 9.44], [7.405, 5.312, 7.429], [1.524, 8.331, 9.049], [3.285, 7.091, 7.65], [7.002, 2.208, 8.088], [9.685, 7.836, 5.233], [3.68, 10.498, 14.533], [3.326, 4.864, 14.069], [8.069, 6.454, 9.656], [4.305, 4.812, 15.364], [-0.06, 0.886, 13.803], [10.109, 9.984, 12.986], [8.306, 4.901, 17.087], [8.882, 0.945, 9.445], [3.157, 0.509, 13.093], [4.376, 4.826, 8.008], [4.207, 6.699, 11.678], [6.298, 9.572, 12.729], [2.688, 3.399, 13.822], [0.641, 4.448, 9.353], [0.984, 4.418, 7.765], [2.773, 0.504, 10.31], [5.376, 2.118, 16.609], [9.368, 2.627, 7.258], [9.484, 10.523, 11.567], [7.318, 6.586, 5.103], [1.026, 5.926, 5.507], [5.529, 4.662, 5.648], [1.225, 2.072, 14.782], [3.63, 6.776, 20.99], [6.117, 1.53, 22.749], [3.63, 10.275, 20.992], [5.861, 3.08, 18.435], [6.159, 6.776, 20.792], [0.912, 6.772, 20.813], [5.184, 5.12, 19.036], [6.116, 5.027, 22.746], [3.318, 1.522, 22.81], [4.855, 1.396, 19.189], [8.557, 8.524, 22.812], [0.872, 5.022, 22.769], [6.117, 8.532, 22.742], [8.886, 3.269, 20.998], [8.907, 9.06, 13.544], [0.736, 10.438, 18.632], [8.518, 6.982, 14.034], [4.994, 8.503, 19.204], [2.795, 6.901, 18.132], [2.26, 5.974, 14.555], [6.159, 10.283, 20.788], [2.169, 6.773, 22.393], [7.278, 1.533, 18.367], [0.949, 6.68, 18.697], [0.466, 5.451, 15.502], [10.004, 1.521, 21.293], [0.628, 3.178, 18.454], [7.41, 10.274, 22.377], [3.25, 9.004, 14.959], [0.914, 10.274, 20.812], [0.026, 5.008, 19.239], [5.112, 6.849, 17.034], [2.168, 3.271, 22.392], [0.005, 6.892, 14.214], [10.001, 5.02, 21.295], [4.95, 10.15, 17.25], [7.41, 6.774, 22.38], [2.168, 10.273, 22.393], [8.886, 10.272, 20.996], [8.843, 5.439, 15.635], [3.844, 3.363, 17.898], [6.161, 3.272, 20.79], [6.209, 6.959, 18.662], [7.09, 5.71, 13.77], [0.555, 2.017, 16.617], [7.409, 3.27, 22.379], [3.317, 8.523, 22.809], [4.748, 5.025, 21.273], [3.75, 5.277, 17.324], [6.25, 10.317, 18.703], [0.914, 3.267, 20.81], [3.632, 3.274, 20.994], [9.002, 8.304, 17.252], [3.541, 1.18, 17.541], [-0.079, 8.459, 19.112], [4.747, 8.527, 21.271], [4.749, 1.525, 21.273], [2.938, 1.108, 15.559], [0.873, 8.524, 22.77], [8.556, 5.02, 22.81], [7.47, 8.7, 18.486], [10.002, 8.523, 21.295], [9.743, 10.129, 17.209], [10.013, 1.577, 19.125], [2.005, 1.672, 18.772], [0.873, 1.525, 22.77], [8.559, 1.52, 22.811], [0.064, 7.009, 16.928], [8.887, 6.773, 21.0], [3.316, 5.025, 22.808], [7.87, 8.151, 15.623], [4.094, 5.345, 12.662], [8.114, 6.228, 18.034], [1.918, 7.831, 13.845], [8.893, 1.505, 17.132], [8.571, 3.277, 13.101], [2.613, 9.659, 11.796], [3.13, 7.755, 12.192], [5.293, 0.359, 14.687], [6.179, 4.649, 15.03], [2.395, 9.875, 17.766], [9.252, 3.65, 17.468], [3.802, 8.515, 17.263], [6.8, 4.289, 16.935], [7.195, 9.754, 14.446], [3.574, 2.671, 11.498], [9.056, 5.779, 12.054]]}, "run_times": ["melt and quench of 2 cells with the learned potential PET-MAD, 64 runs (160 atoms): 1,922 to 4,741 s each on 4 vCPUs (AMD EPYC, Intel Xeon).", "r²SCAN relaxation, 128 runs (160 atoms): 96 to 1,049 s each on 16 vCPUs (AMD EPYC, Intel Xeon).", "HSE06 single point, 4 runs (160 atoms): 416 to 700 s each on 16 vCPUs (AMD EPYC, Intel Xeon)."]}